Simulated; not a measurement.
{"formula": "HfZrO4", "space_group": "P2_1", "property": "a dopant's or impurity's charge states, levels and formation energy", "of": {"defect": "F on O's site", "site": ["O", "2a", 0.428, 0.1385, 0.3663]}, "series": ["Guests on O's site in HfZrO4 (P2_1)", "F on O's site in different crystals"], "results": {"r²SCAN": {"method": {"name": "r²SCAN supercell at one k-point, searched from several starting structures in PBEsol, corrected for its size, and set against HSE06's band edges, with the energies of the states that are stable or nearly so from a larger supercell of 192 atoms", "program": "VASP 6.6.1 for the supercells and the alignment of the band edges, and our DFT code for the host's permittivities, gap in HSE06 and competing phases, with our own scripts for the search, the relaxations and the size correction", "known_error": "As it's run here, 16 levels of single donors were 0.12 eV from measured ones on average, or 39% of their mean depth. It gave no value for 4 more, which may be the harder ones. The tests of the method as it's run here weren't blind: the calculation, and our rules for which values count, were refined after results on those cases had been seen, though nothing was fitted to them. With earlier builds and no larger supercell, a blind test missed our pass mark on 20 donors, whose depths were 0.15 eV from measured ones on average (75% of the mean depth). Formation energies were checked only for 8 interstitial 3d metals in Si, and were 0.43 eV (16%) from measured ones on average, and mostly too low.", "formation_energies": "They are VASP's, all lowered by 0.09 eV, which is our DFT code's difference from it on single points at a charge of +1, each with its own elements. That is because VASP's PAW files here are lighter."}, "values": {"host_band_gap_in_HSE06_eV": 5.71, "stable_charges": [1, 0, -1], "transition_levels": [{"charges": "+1/0", "rests_on": "the carrier's orbital in the distorted cell without it, which avoids self-interaction", "above_valence_band_eV": 4.94, "below_conduction_band_eV": 0.77, "kind": "electron localised at the defect"}, {"charges": "0/-1", "above_valence_band_eV": null, "below_conduction_band_eV": null}], "formation_energy_with_fermi_level_at_valence_band_top_eV": {"+1": -4.21, "0": 0.73, "-1": 6.16}, "formation_energy_with_fermi_level_in_mid_gap_eV": -1.36, "growth_for_these_energies": {"favours_the_defect": "most", "chemical_potentials_from_elements_at_0_K_eV": {"F": -4.97, "O": -5.42}, "in_equilibrium_with": ["the phases into which the crystal would decompose, in its place", "solid ZrO (structure by analogy)", "solid ZrO₂ from the Materials Project", "solid ZrF₄ from the Materials Project"]}, "unpaired_electrons": {"+1": 0, "0": 1, "-1": 0}, "capture_of_a_carrier": {"charge_before": 0, "captures": "hole", "zero_phonon_line_eV": 4.94, "relaxation_energy_eV": 0.79, "mean_phonon_energy_meV": 70, "huang_rhys_factor": 11.4, "classical_barrier_to_nonradiative_capture_eV": 5.42, "emission_peak_if_radiative_eV": 4.15, "emission_width_at_300_K_eV": 0.59}}, "bader_charges": {"method": "Bader's partition of r²SCAN's density in our DFT code, on VASP's structures and spins, in units of e. They are usually much smaller than formal charges.", "by_the_cell's_charge": {"+1": {"guest": -0.82, "atom_that_it_replaces": -1.34, "nearest_neighbours": [{"element": "Hf", "count": 1, "mean_charge": 2.74, "in_the_perfect_crystal": 2.74}, {"element": "Zr", "count": 2, "mean_charge": 2.7, "in_the_perfect_crystal": 2.69}, {"element": "O", "count": 1, "mean_charge": -1.37, "in_the_perfect_crystal": -1.37}]}, "−1": {"guest": -0.84, "atom_that_it_replaces": -1.34, "nearest_neighbours": [{"element": "Hf", "count": 1, "mean_charge": 2.55, "in_the_perfect_crystal": 2.74}, {"element": "Zr", "count": 2, "mean_charge": 2.59, "in_the_perfect_crystal": 2.69}, {"element": "O", "count": 4, "mean_charge": -1.36, "in_the_perfect_crystal": -1.36}]}}}, "second_code": {"method": "Our DFT code repeated the stable states in r²SCAN as single points on VASP's structures and spins, with its own PAW files and its own energies of the elements. It then searched each for a lower electronic state, with the spin free and the atoms held. The structures, the band edges, any change in a larger supercell and any hydrogen-like estimate are taken from the first calculation, so those aren't checked. For a localised carrier only the closed shell at its structure was repeated, since its energy is taken from that.", "levels_above_valence_band": {"(+1/0)": {"VASP_eV": 4.94, "dft_eV": 4.97, "difference_as_percent_of_the_gap": 0.4}}, "formation_energy_from_the_elements_in_mid_gap": {"VASP_eV": -0.81, "dft_eV": -0.9, "difference_as_percent": -11.2}, "search_by_charge": {"+1": "It found no state more than 0.05 eV lower.", "−1": "It found no state more than 0.05 eV lower."}}}, "HSE06": {"method": {"name": "HSE06 supercell at one k-point, with the atoms relaxed from where r²SCAN left them after a search in PBEsol, and corrected for its size, with r²SCAN's changes of energy in a larger supercell of 192 atoms", "program": "Our DFT code, after the semilocal runs in VASP 6.6.1, with our own scripts for the search, the relaxations and the size correction", "known_error": "As it's run here, 19 levels of single donors were 0.10 eV from measured ones on average, or 32% of their mean depth. It gave no value for 1 more, which may be the harder ones. The tests of the method as it's run here weren't blind: the calculation, and our rules for which values count, were refined after results on those cases had been seen, though nothing was fitted to them. With an earlier build of VASP, no larger supercell and the atoms held, a blind test missed our pass mark on 20 donors, whose depths were 0.13 eV from measured ones on average (59% of the mean depth)."}, "values": {"host_band_gap_eV": 5.74, "stable_charges": [1, 0, -1], "transition_levels": [{"charges": "+1/0", "above_valence_band_eV": 5.26, "below_conduction_band_eV": 0.47}, {"charges": "0/-1", "above_valence_band_eV": 5.4, "below_conduction_band_eV": 0.34}], "capture_of_a_carrier": {"charge_before": 0, "captures": "hole", "zero_phonon_line_eV": 5.26, "relaxation_energy_eV": 0.88, "mean_phonon_energy_meV": 69, "huang_rhys_factor": 12.7, "classical_barrier_to_nonradiative_capture_eV": 5.43, "emission_peak_if_radiative_eV": 4.38, "emission_width_at_300_K_eV": 0.62}}}, "DD-RSH-CAM": {"method": {"name": "DD-RSH-CAM supercell at one k-point, with the atoms relaxed from where r²SCAN left them after a search in PBEsol, and corrected for its size, with r²SCAN's changes of energy in a larger supercell of 192 atoms", "program": "Our DFT code, after the semilocal runs in VASP 6.6.1, with our own scripts for the search, the relaxations and the size correction", "known_error": "As it's run here, 20 levels of single donors were 0.15 eV from measured ones on average, or 50% of their mean depth, and mostly too deep. The tests of the method as it's run here weren't blind: the calculation, and our rules for which values count, were refined after results on those cases had been seen, though nothing was fitted to them. With an earlier build of VASP, no larger supercell and the atoms held, a blind test missed our pass mark on 17 donors, whose depths were 0.19 eV from measured ones on average (79% of the mean depth)."}, "values": {"host_band_gap_eV": 6.72, "stable_charges": [1, 0, -1], "transition_levels": [{"charges": "+1/0", "above_valence_band_eV": 5.93, "below_conduction_band_eV": 0.79}, {"charges": "0/-1", "above_valence_band_eV": 6.09, "below_conduction_band_eV": 0.63}], "capture_of_a_carrier": {"charge_before": 0, "captures": "hole", "zero_phonon_line_eV": 5.93, "relaxation_energy_eV": 0.99, "mean_phonon_energy_meV": 71, "huang_rhys_factor": 14.0, "classical_barrier_to_nonradiative_capture_eV": 6.12, "emission_peak_if_radiative_eV": 4.93, "emission_width_at_300_K_eV": 0.67}}}}, "formation_energy_from_the_elements_in_mid_gap": {"about": "The guest comes from its element at 0 K, and any atom that it replaces returns to its own, so no compound limits their chemical potentials. The Fermi level is in the middle of HSE06's gap, and each method has its own lowest charge there. The elements have r²SCAN's structures and magnetic orders in each method, but for weak moments and moves worth under 0.05 eV, and any change that r²SCAN found in a larger supercell is added in each. Unless it's noted otherwise, the r²SCAN and rev-vdW-DF2 values are VASP's, shifted by our DFT code's difference from it on single points in r²SCAN. The HSE06 value comes from the same code and supercells as its levels, with no dispersion forces. The rev-vdW-DF2 value comes from single points in VASP on r²SCAN's structures and spins, at each charge within 0.5 eV of the lowest in r²SCAN. HSE06's and rev-vdW-DF2's formation energies haven't been checked against measurements.", "r²SCAN": {"program": "VASP, shifted towards our DFT code", "charge": 1, "energy_eV": -0.9}, "HSE06": {"program": "our DFT code", "charge": 1, "energy_eV": -0.97, "by_charge_with_fermi_level_at_valence_band_top_eV": {"+1": -3.83, "0": 1.43, "−1": 6.83}}, "rev-vdW-DF2": {"program": "VASP, shifted towards our DFT code", "charge": 1, "energy_eV": -0.66}, "agreement": {"on_the_sign": "they agree", "spread_eV": 0.31, "spread_as_percent_of_the_mean_size": 37}}, "explaining_quantities": {"about": "These are for the first supercell, and the charges that came out stable, except those whose energy is only an estimate. Each functional relaxes from the last one's structure, and stops once it's predicted to gain under 8 meV more (16 in r²SCAN, after its first step), so distances may be a few hundredths of an Å off its own minimum, or still the last one's. One k-point can split bonds that should be equal, by as much as 6% for a soft centre in a narrow gap, and so a splitting of that size doesn't show a real distortion. A guest's move off its site may be false too. Orbitals are Kohn–Sham ones at the supercell's one k-point, which misses the band edges, and count from that functional's own valence-band top with no correction for the cell's charge, so they aren't transition levels. The nearest atoms needn't all be bonded.", "host_band_edges_on_r²SCAN's_structure_with_the_mean_potentials_aligned": {"r²SCAN": {"valence_band_top_eV": 0.0, "conduction_band_bottom_eV": 4.57}, "HSE06": {"valence_band_top_eV": -0.73, "conduction_band_bottom_eV": 4.98}}, "host_static_permittivity_in_r²SCAN_principal_values": [20.5, 24.6, 25.8], "r²SCAN": {"moments_and_shares": "within VASP's atomic spheres", "nearest_atoms_of_the_replaced_atom_Å": {"Zr": [2.04], "Hf": [2.13], "O": [2.53]}, "by_charge": {"+1": {"no_atom_moved_in_this_functional": true, "nearest_atoms_Å": {"Zr": [2.17, 2.31], "Hf": [2.26], "O": [2.48, 2.67, 2.69]}, "guest_off_its_site_Å": 0.05, "largest_move_of_a_host_atom_Å": 0.16, "the_cell's_moment_μB": 0, "highest_filled_orbital": {"eV": -0.12, "percent_on_the_guest": 0}, "lowest_empty_orbital": {"eV": 4.53, "percent_on_the_guest": 0}}, "0": {"nearest_atoms_Å": {"Zr": [2.2, 2.26], "Hf": [2.23], "O": [2.46, 2.68, 2.7]}, "guest_off_its_site_Å": 0.02, "largest_move_of_a_host_atom_Å": 0.17, "percent_of_the_trapped_carrier_on_the_guest": 1}, "-1": {"nearest_atoms_Å": {"Zr": [2.17], "Hf": [2.36], "O": [2.48, 2.52, 2.55, 2.58]}, "guest_off_its_site_Å": 0.55, "largest_move_of_a_host_atom_Å": 0.23, "the_cell's_moment_μB": 0, "highest_filled_orbital": {"eV": 3.73, "percent_on_the_guest": 3}, "lowest_empty_orbital": {"eV": 4.56, "percent_on_the_guest": 0}}}}, "HSE06": {"moments_and_shares": "Hirshfeld's and Voronoi's, in our DFT code", "nearest_atoms_of_the_replaced_atom_Å": {"Zr": [2.04], "Hf": [2.14], "O": [2.53]}, "by_charge": {"+1": {"nearest_atoms_Å": {"Zr": [2.3], "Hf": [2.28], "O": [2.48, 2.66]}, "guest_off_its_site_Å": 0.05, "largest_move_of_a_host_atom_Å": 0.16, "the_cell's_moment_μB": 0, "highest_filled_orbital": {"eV": -0.13, "percent_on_the_guest": 0}, "lowest_empty_orbital": {"eV": 5.74, "percent_on_the_guest": 0}}, "0": {"nearest_atoms_Å": {"Zr": [2.21, 2.26], "Hf": [2.26], "O": [2.47, 2.67, 2.69]}, "guest_off_its_site_Å": 0.02, "largest_move_of_a_host_atom_Å": 0.2, "the_cell's_moment_μB": 1, "moment_on_the_guest_μB": 0.01, "highest_filled_orbital": {"eV": 4.67, "percent_on_the_guest": 2}, "lowest_empty_orbital": {"eV": 5.74, "percent_on_the_guest": 0}}, "-1": {"nearest_atoms_Å": {"Hf": [2.39], "O": [2.46, 2.53, 2.53, 2.6, 2.68]}, "guest_off_its_site_Å": 0.57, "largest_move_of_a_host_atom_Å": 0.23, "the_cell's_moment_μB": 0, "highest_filled_orbital": {"eV": 4.26, "percent_on_the_guest": 8}, "lowest_empty_orbital": {"eV": 5.74, "percent_on_the_guest": 1}}}}, "DD-RSH-CAM": {"moments_and_shares": "Hirshfeld's and Voronoi's, in our DFT code", "nearest_atoms_of_the_replaced_atom_Å": {"Zr": [2.03, 2.13], "O": [2.52]}, "by_charge": {"+1": {"nearest_atoms_Å": {"Zr": [2.28], "Hf": [2.29], "O": [2.48, 2.64]}, "guest_off_its_site_Å": 0.05, "largest_move_of_a_host_atom_Å": 0.16, "the_cell's_moment_μB": 0, "highest_filled_orbital": {"eV": -0.11, "percent_on_the_guest": 0}, "lowest_empty_orbital": {"eV": 6.73, "percent_on_the_guest": 0}}, "0": {"nearest_atoms_Å": {"Zr": [2.2, 2.23], "Hf": [2.26], "O": [2.46, 2.67, 2.68]}, "guest_off_its_site_Å": 0.02, "largest_move_of_a_host_atom_Å": 0.18, "the_cell's_moment_μB": 1, "moment_on_the_guest_μB": 0.02, "highest_filled_orbital": {"eV": 4.95, "percent_on_the_guest": 3}, "lowest_empty_orbital": {"eV": 6.74, "percent_on_the_guest": 0}}, "-1": {"nearest_atoms_Å": {"Hf": [2.41, 2.69], "O": [2.45, 2.53, 2.53, 2.61, 2.69]}, "guest_off_its_site_Å": 0.55, "largest_move_of_a_host_atom_Å": 0.25, "the_cell's_moment_μB": 0, "highest_filled_orbital": {"eV": 4.65, "percent_on_the_guest": 8}, "lowest_empty_orbital": {"eV": 6.73, "percent_on_the_guest": 1}}}}}, "structure": {"host": {"relaxed_in": "r²SCAN", "relaxed_by": "our DFT code", "cell": {"a": 5.051, "b": 5.078, "c": 5.266, "beta": 90.03}, "sites": [["Hf", "2a", 0.2324, 0, 0.032], ["Zr", "2a", 0.234, 0.501, 0.4687], ["O", "2a", 0.0368, 0.2497, 0.7328], ["O", "2a", 0.0386, 0.7501, 0.7708], ["O", "2a", 0.428, 0.1385, 0.3663], ["O", "2a", 0.4337, 0.6431, 0.1328]], "starting_structure": "an ordered model of a disordered alloy, made by putting other elements into a structure from the Materials Project or the Crystallography Open Database and relaxing it with the learned potential PET-OMat"}, "defect_in_r²SCAN": {"supercell_vectors_Å": [[-0.005, 0.0, 10.532], [10.099, 0.0, 5.265], [-0.002, 10.155, 5.266]], "the_16_nearest_atoms_from_the_guest_by_charge_Å": {"+1": [["Zr", 1.83, -0.7, 0.93], ["Hf", -1.05, -0.71, -1.87], ["Zr", -1.05, 1.97, 0.55], ["O", -2.28, 0.61, -0.75], ["O", 0.69, 0.06, 2.58], ["O", 0.66, 0.07, -2.61], ["O", 0.03, -2.43, -1.24], ["O", 2.64, 0.59, -0.71], ["O", -1.97, 0.61, 1.9], ["O", 0.01, 2.58, -1.22], ["O", 0.73, -2.49, 1.4], ["O", 0.71, 2.55, 1.39], ["O", -2.35, -1.92, -0.55], ["Hf", 1.7, 1.88, -2.11], ["O", 2.71, -1.95, -0.54], ["Zr", -0.98, -3.2, 0.52]], "0": [["Zr", 1.82, -0.77, 0.96], ["Hf", -1.02, -0.73, -1.85], ["Zr", -1.02, 1.94, 0.57], ["O", -2.27, 0.59, -0.75], ["O", 0.69, 0.04, -2.59], ["O", 0.65, 0.12, 2.62], ["O", 0.05, -2.46, -1.23], ["O", -1.98, 0.59, 1.89], ["O", 0.03, 2.55, -1.21], ["O", 2.72, 0.6, -0.72], ["O", 0.73, 2.56, 1.4], ["O", 0.76, -2.55, 1.43], ["O", -2.32, -1.94, -0.54], ["Hf", 1.73, 1.85, -2.09], ["Zr", -0.96, -3.22, 0.53], ["O", 2.73, -2.0, -0.6]], "-1": [["Zr", -1.3, 1.57, 0.71], ["Zr", 1.39, -1.29, 1.05], ["Hf", -1.27, -1.23, -1.56], ["O", -0.24, 2.22, -1.08], ["O", 0.41, -0.43, -2.45], ["O", 2.48, 0.11, -0.61], ["O", -2.51, 0.16, -0.55], ["O", 0.44, 2.14, 1.59], ["Hf", 1.42, 1.37, -1.92], ["O", 0.42, -0.43, 2.76], ["O", -2.18, 0.18, 2.08], ["O", -0.21, -2.96, -1.13], ["O", 2.45, -2.44, -0.4], ["O", 2.8, 0.1, 2.1], ["O", 0.57, -3.14, 1.57], ["O", 2.44, 2.64, -0.35]]}}}, "notes": {"on all the methods": ["Charges from +1 to −1 were calculated, in a supercell of 96 atoms whose images lie 10.5 Å apart. There, at one mean-value k-point, away from Γ, VASP relaxed 69 defect structures with PBEsol, and then, with r²SCAN, the best at each charge that the defect held. A relaxation stops, often at its first step in the second functional, once it is predicted to gain under 4 meV more in the first or 8 meV in the second (16 after its first step), and that gain is counted. One that runs out of steps may have up to 50 meV left. The size correction (after Kumagai and Oba) uses a static permittivity of 20 to 26 by axis. Of the structures in PBEsol, 16 began from random distortions on the reported site, at charges of +1 and −1, and ten of these came to no usable end. Where PBEsol left other forms near the best there, the lowest few were relaxed in r²SCAN too. Last, three in PBEsol began from the best structure of a nearby charge. That stage found no clearly lower state that is counted. Each of three sites of O had its own search through the charges. The numbers here are for the site O3, on which the defect costs least in r²SCAN, to within 0.05 eV, at a charge of 0. Of the four sites that O has, only three were calculated.", "The levels on the other sites are only for information, and are from r²SCAN's energies in the first supercell, counted from HSE06's valence-band top. On O1 it costs 0.37 eV more in mid-gap, and has (+1/−1) at 5.00 eV. On O2 it costs 0.39 eV more in mid-gap, and has (+1/0) at 5.07 eV; (0/−1) unsettled at 5.28 eV.", "Only the nearest neighbours are listed, so longer bonds may be left out.", "An element's sites are numbered in the order in which the structure lists them.", "Every value leaves out spin–orbit coupling, which in r²SCAN narrows the host's gap by 0.03 eV (1%).", "The host was relaxed with its symmetry kept. On a coarser k-mesh that both codes took, VASP's gap with the supercell's PAW files differs from our DFT code's in HSE06 by −0.027 eV (−0.5%), and in DD-RSH-CAM by −0.045 eV (−0.7%). The conduction-band bottom is set by our DFT code's gap, so depths below it from VASP's cells would change by as much against VASP's own.", "DD-RSH-CAM's share of exact exchange comes from the electronic permittivity in r²SCAN, and wasn't made self-consistent. Fitted to the screening in the random-phase approximation on r²SCAN's bands, its inverse range is 1.51 Å⁻¹.", "The search can still miss a lower structure. In 91 settled defects of a random sample, twelve further random starting structures at each charge that they held lowered the least energy at some Fermi level by over 0.1 eV in 11, in r²SCAN's first supercell. The median of those falls was 0.4 eV (17% of the gap), and the largest 1.9 eV. Counting unstable charges too, 27 of 424 states fell by over 0.1 eV. This record's values include no such further random structures.", "To scale any error here, 0.1 eV is 1.8% of this crystal's gap in HSE06. The tests and other runs of ours that the methods' notes cite mostly used earlier builds of the programs."], "on r²SCAN": ["Aligned by the mean electrostatic potential, HSE06's valence-band top lies 0.73 eV below r²SCAN's, and its conduction-band bottom 0.41 eV above r²SCAN's, whose gap is 4.57 eV with the supercell's settings. Unless it is said below, a deep level stays put while those edges move, so its depth changes by that edge's shift.", "With r²SCAN, VASP also relaxed the states that are stable or nearly so in a larger supercell, of 192 atoms whose images lie 14.3 Å apart, and corrected them likewise. That changed their energies by 0.00 eV at +1, −0.01 eV at 0 with the electron trapped and +0.01 eV at −1. The results include those changes, while the structures and the relaxation that follows a capture are the first cell's. Any other charge takes the change of the nearest one that was repeated without a trapped carrier. Counting from the valence-band top, the first cell alone gave (+1/0) at 4.95 eV; (0/−1) unsettled at 5.41 eV.", "At the level (+1/0) the electron is localised on a single Zr (one with 1 F and 6 O neighbours). Its energy is taken from the orbital that it fills, in the distorted cell with that orbital empty, since r²SCAN would spread it out, and moves with the conduction-band bottom from r²SCAN to HSE06. The level (0/−1) isn't settled, since if the localised electron comes out too deep, it comes out too near the conduction band. The crossing (+1/−1) doesn't depend on that, and lies 5.18 eV above the valence-band top.", "At a charge of 0 the defect has the localised electron. 68% of its orbital is on one Zr. The Zr's 6 bonds to O, of 2.10 to 2.24 Å, change by between −0.01 and +0.11 Å, and its bond to F, of 2.17 Å, lengthens by 0.03 Å.", "These energies put the crystal 19 meV per atom above its competing phases of other formulas, which is within the functional's error, so it is taken as level with them, which narrows the chemical potentials' range or fixes them.", "At a charge of 0 the defect can capture a hole from the valence-band top, which frees 4.94 eV. The atoms then move, by 1.5 amu^½ Å in mass-weighted distance, and give 0.79 eV to phonons, so the emission peaks at 4.15 eV. Of that relaxation, 0.28 eV is the correction for the cell's size, mostly for the ions' polarisation beyond it. The motion and its forces are only those within the cell. By the forces that set off that motion, the phonons' mean energy is 70 meV, and so the Huang–Rhys factor is 11. That makes the band 0.55 eV wide at half its height in the cold, and 0.59 eV at 300 K. The two states' parabolas cross 5.4 eV up, which is the classical barrier to capture without light. Any error in HSE06's gap passes into these energies. Stiff modes rule the phonons' mean energy, so the Huang–Rhys factor is a lower bound. The hole is taken from its band's edge, though by this method it first traps itself in this crystal, by 0.58 eV, which would lower the zero-phonon line by as much. In our tests of an earlier version of this method in GaN, emission peaks were 0.15 to 0.9 eV too low, or 4 to 26% of its gap.", "By this method an electron also traps itself in the perfect crystal, by 0.38 eV, so no more than the rest of its depth binds it to the defect.", "These numbers aren't settled, and are only for information. Counted from the valence-band top, the runs put the level (0/−1) at 5.42 eV.", "F₂ and O₂ are taken as no richer than at 1000 K and 1 bar, and all else is at 0 K. With the Fermi level less than 4.21 eV above the valence-band top its energy is below zero, so it would form until it had pushed the Fermi level back.", "The charge 0 is stable by only 0.24 eV, which is within this method's error, so it may not be stable at all. HSE06 often makes so wide a gap too narrow, by a few tenths of an eV or, in the widest, by over 2 eV, so levels may lie further from one edge or both than is given, and one just inside the true gap may be missed. The edges' error also passes into the formation energies of charged states, and of those with a shallow or localised carrier.", "The chemical potentials rest on energies at 0 K in r²SCAN, by our DFT code, of the elements, the host and any competing phases, each relaxed within its symmetry and searched for lower magnetic states in small cells. Those phases were picked from lists of known and predicted crystals by earlier calculations and learned potentials' estimates, so one may have been missed. Unmeasured cells that seem to be only the host with a little of the guest weren't counted.", "Between the charges +1 and −1 this F's Bader charge changes by only 0.02 e, so the carriers that make that difference probably lie mostly on the host's atoms."], "on HSE06": ["Our DFT code then relaxed the perfect cell and four of the defect's structures in HSE06, on the same lattice. The perfect cell's atoms moved by up to 0.02 Å, which gained 0.13 eV, and the defect's structures were given the same moves beforehand. The valence-band top and the gap of 5.74 eV are HSE06's by our DFT code for the crystal's own cell, whose atoms were relaxed likewise, but on a k-mesh and with its symmetry kept. That widened the gap by 0.03 eV.", "At each structure's end our DFT code searched for a lower electronic state, with the net spin free. The atoms were held in that search, so it can miss a state that is lower only once they have moved. For the states that count it found none more than 0.03 eV lower.", "With r²SCAN, VASP also relaxed the states that are stable or nearly so in a larger supercell, of 192 atoms whose images lie 14.3 Å apart, and corrected them likewise. That changed their energies by 0.00 eV at +1, −0.01 eV at 0 and +0.01 eV at −1. HSE06 wasn't run in that cell, and its energies at those charges are given the same changes. Any other charge takes the change of the nearest one that was repeated without a trapped carrier. Where its own electron is spread and not trapped, that state takes the change of the one without it.", "As the Fermi level rises through the gap, the defect's charge goes from +1 to 0, then −1. (+1/0) lies 5.26 eV above the valence-band top and 0.47 eV below the conduction-band bottom. (0/−1) lies 5.40 eV above the valence-band top and 0.34 eV below the conduction-band bottom.", "Counting from the valence-band top, the study from r²SCAN's energies, in HSE06's gap of 5.71 eV on r²SCAN's structure, has (+1/0) at 4.94 eV; (0/−1) unsettled at 5.43 eV. That study's energy at a charge of 0 isn't plain r²SCAN's, whose self-interaction tends to spread a carrier. The trapped electron's energy is taken from its orbital, as calculated in the same structure without that carrier.", "The defect's own relaxation in HSE06 gained 0.01 eV at +1, 0.02 eV at 0 and 0.03 eV at −1. With self-interaction taken out, the study in r²SCAN traps an electron 0.76 eV from the conduction-band bottom, at a charge of 0. Methods can differ by half an eV or more on such a carrier, even on one structure.", "At a charge of 0 the defect can capture a hole from the valence-band top, which frees 5.26 eV. The atoms then move, by 1.7 amu^½ Å in mass-weighted distance, and give 0.88 eV to phonons, so the emission peaks at 4.38 eV. Of that relaxation, 0.28 eV is the correction for the cell's size, mostly for the ions' polarisation beyond it. The motion and its forces are only those within the cell. By the forces that set off that motion, the phonons' mean energy is 69 meV, and so the Huang–Rhys factor is 13. That makes the band 0.58 eV wide at half its height in the cold, and 0.62 eV at 300 K. The two states' parabolas cross 5.4 eV up, which is the classical barrier to capture without light. Any error in HSE06's gap passes into these energies. Stiff modes rule the phonons' mean energy, so the Huang–Rhys factor is a lower bound. This hybrid's light, as it's calculated here, wasn't checked against measurement.", "The charge 0 is stable by only 0.07 eV, which is within this method's error, so it may not be stable at all. In the study in r²SCAN, the last electron at a charge of −1 is bound hardly more deeply, if at all, than one that traps itself in the perfect crystal, which gains 0.38 eV with its self-interaction avoided. So it may belong or pass to the host, and that charge may not be stable. HSE06 often makes so wide a gap too narrow, by a few tenths of an eV or, in the widest, by over 2 eV, so levels may lie further from one edge or both than is given, and one just inside the true gap may be missed."], "on DD-RSH-CAM": ["Our DFT code then relaxed the perfect cell and four of the defect's structures in DD-RSH-CAM, on the same lattice. The perfect cell's atoms moved by up to 0.06 Å, which gained 0.25 eV, and the defect's structures were given the same moves beforehand. The valence-band top and the gap of 6.72 eV are DD-RSH-CAM's by our DFT code for the crystal's own cell, whose atoms were relaxed likewise, but on a k-mesh and with its symmetry kept. That widened the gap by 0.06 eV. DD-RSH-CAM's share of exact exchange falls from 100% at short range to 20% at long range, which is the inverse of the crystal's electronic permittivity, and is half way between at 0.3 Å. Where a band edge is made of d levels whose shell isn't full, DD-RSH-CAM's gap can be far too wide: by 1 to 3 eV in the monoxides from MnO to NiO (Liu et al., 2020, J. Phys.: Condens. Matter 32, 015502). In our tests it is 0.7 eV too wide in TiO₂, whose shell is empty, and in LiCoO₂, whose cobalt has no moment, it is 6.5 eV where HSE06 gives 4.2.", "At each structure's end our DFT code searched for a lower electronic state, with the net spin free. The atoms were held in that search, so it can miss a state that is lower only once they have moved. For the states that count it found none more than 0.03 eV lower.", "With r²SCAN, VASP also relaxed the states that are stable or nearly so in a larger supercell, of 192 atoms whose images lie 14.3 Å apart, and corrected them likewise. That changed their energies by 0.00 eV at +1, −0.01 eV at 0 and +0.01 eV at −1. DD-RSH-CAM wasn't run in that cell, and its energies at those charges are given the same changes. Any other charge takes the change of the nearest one that was repeated without a trapped carrier. Where its own electron is spread and not trapped, that state takes the change of the one without it.", "As the Fermi level rises through the gap, the defect's charge goes from +1 to 0, then −1. (+1/0) lies 5.93 eV above the valence-band top and 0.79 eV below the conduction-band bottom. (0/−1) lies 6.09 eV above the valence-band top and 0.63 eV below the conduction-band bottom.", "Counting from the valence-band top, the study from r²SCAN's energies, in HSE06's gap of 5.7 eV, has (+1/0) at 4.94 eV; (0/−1) unsettled at 5.43 eV. That puts (+1/0) 0.76 eV below HSE06's conduction-band bottom. That study's energy at a charge of 0 isn't plain r²SCAN's, whose self-interaction tends to spread a carrier. The trapped electron's energy is taken from its orbital, as calculated in the same structure without that carrier.", "The defect's own relaxation in DD-RSH-CAM gained 0.01 eV at +1, 0.02 eV at 0 and 0.05 eV at −1. With self-interaction taken out, the study in r²SCAN traps an electron 0.76 eV from the conduction-band bottom, at a charge of 0. Methods can differ by half an eV or more on such a carrier, even on one structure.", "At a charge of 0 the defect can capture a hole from the valence-band top, which frees 5.93 eV. The atoms then move, by 1.8 amu^½ Å in mass-weighted distance, and give 0.99 eV to phonons, so the emission peaks at 4.93 eV. Of that relaxation, 0.30 eV is the correction for the cell's size, mostly for the ions' polarisation beyond it. The motion and its forces are only those within the cell. By the forces that set off that motion, the phonons' mean energy is 71 meV, and so the Huang–Rhys factor is 14. That makes the band 0.63 eV wide at half its height in the cold, and 0.67 eV at 300 K. The two states' parabolas cross 6.1 eV up, which is the classical barrier to capture without light. Any error in DD-RSH-CAM's gap passes into these energies. Stiff modes rule the phonons' mean energy, so the Huang–Rhys factor is a lower bound. This hybrid's light, as it's calculated here, wasn't checked against measurement.", "The charge 0 is stable by only 0.08 eV, which is within this method's error, so it may not be stable at all. In the study in r²SCAN, the last electron at a charge of −1 is bound hardly more deeply, if at all, than one that traps itself in the perfect crystal, which gains 0.38 eV with its self-interaction avoided. So it may belong or pass to the host, and that charge may not be stable."]}, "run_times": ["HSE06 single point, with a search for lower states, in our DFT code, 2 runs (96 atoms): 316 to 1,530 s each on 8 vCPUs (AMD EPYC, Intel Xeon).", "HSE06 relaxation, with a search for lower states, in our DFT code, 5 runs (96 atoms): 1,096 to 7,170 s each on 8 vCPUs (Intel Xeon).", "HSE06 band edges of the host in our DFT code (12 atoms): 17 s on 16 vCPUs (AMD EPYC).", "HSE06 relaxation of the host's own cell in our DFT code (12 atoms): 60 s on 8 vCPUs (Intel Xeon).", "HSE06 band edges of the host in our DFT code (12 atoms): 54 s on 8 vCPUs (Intel Xeon).", "DD-RSH-CAM single point, with a search for lower states, in our DFT code, 2 runs (96 atoms): 401 to 2,117 s each on 8 vCPUs (AMD EPYC, Intel Xeon).", "DD-RSH-CAM relaxation, with a search for lower states, in our DFT code, 5 runs (96 atoms): 1,223 to 5,094 s each on 8 vCPUs (AMD EPYC, Intel Xeon).", "DD-RSH-CAM band edges of the host in our DFT code (12 atoms): 31 s on 16 vCPUs (AMD EPYC).", "DD-RSH-CAM relaxation of the host's own cell in our DFT code (12 atoms): 119 s on 8 vCPUs (AMD EPYC).", "DD-RSH-CAM band edges of the host in our DFT code (12 atoms): 67 s on 8 vCPUs (AMD EPYC).", "HSE06 single point of a reference in our DFT code, 2 runs (2 atoms): 5 to 10 s each on 8 vCPUs (AMD EPYC).", "r²SCAN single point, with a search for lower states, in our DFT code, 4 runs (96 atoms): 65 to 520 s each on 8 vCPUs (AMD EPYC, Intel Xeon).", "r²SCAN single point of a reference in our DFT code, 2 runs (2 atoms): 5 to 12 s each on 8 vCPUs (AMD EPYC)."]}